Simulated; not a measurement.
{"formula": "LiBH4", "space_group": "P6_3mc", "property": "second-order optical susceptibility", "method": {"name": "r²SCAN perturbation theory to third order, for the electrons at low frequency with the ions held", "program": "The DFT code, with our own scripts for the figures over directions", "known_error": "In our tests on 17 crystals with gaps over 1.5 eV in r²SCAN, a main entry was typically 15% from the one measured with infrared light and at worst 3 times it, in NaNO₂, and small entries were far rougher."}, "notes": ["The response has local fields but no excitons, and keeps r²SCAN's own gap, which is about 7.3 eV on its k-mesh, though a mesh can miss the band edges.", "d is half of χ⁽²⁾, in Voigt's notation with x along a and z along c. Symmetry, and Kleinman's at low frequency, gives the entries that aren't listed, and all change sign in the inverted crystal.", "A powder's d is Kurtz and Perry's root mean square over orientations, which ignores phase matching. The largest d is a size, without its sign.", "Miller's ratio is the powder's d over the cube of the mean linear susceptibility.", "The groups that contain hydrogen are held in one orientation here. In a real crystal such groups often turn or are disordered, which can average their share of the effect away.", "The remaining notes are on the crystal's structure and ground state.", "A real form can lie above another if it is made at high pressure or temperature. DFT can also misrank two forms, as r²SCAN puts rutile above anatase, and hcp Co above bcc.", "The gap in r²SCAN is typically 20 to 30% too narrow, by our tests."], "caution": "Some of these results are doubtful; see the notes after them.", "structure": {"cell": {"a": 4.186, "c": 7.231}, "sites": [["Li", "2b", "1/3", "2/3", 0], ["B", "2b", "1/3", "2/3", 0.5719], ["H", "2b", "1/3", "2/3", 0.7395], ["H", "6c", 0.1757, 0.8243, 0.5149]], "relaxed_in": "r²SCAN", "starting_structure": "a calculated one from the Materials Project"}, "values": {"powder_d_pm_per_V": 0.1, "largest_d_with_pump_and_harmonic_polarised_alike_pm_per_V": 0.11, "light_polarised_for_that_d": "at θ = 58° from z, at any φ", "d_pm_per_V": {"d31": 0.1, "d33": -0.06}, "refractive_indices_for_light_polarised": {"across c": 1.546, "along c": 1.513}, "miller_ratio_pm_per_V": 0.039}, "ground_state": {"method": "r²SCAN", "program": "dft", "energy_above_hull_meV_per_atom": 35, "magnetic_order": "none"}, "notes_on_the_results": {"notes": ["A vibration at Γ is imaginary, at 258i cm⁻¹, so in r²SCAN the crystal would distort, unless zero-point motion or heat holds it. The values are for the structure as it stands.", "The remaining notes are on the crystal's structure and ground state.", "The crystal's relaxation moved far from the starting structure.", "The crystal lies 35 meV per atom above another structure of this formula, one from the Materials Project in space group Pnma."]}, "run_times": {"this_property": ["r²SCAN DFPT Raman tensors and χ⁽²⁾ with their ground state (12 atoms, 48 k-points, 196-point k-mesh for the density and further k-points of its own for the field's response): 9 s on 16 vCPUs (Intel Xeon)."]}}